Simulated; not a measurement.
{"formula": "Ba4TiSb4", "space_group": "P4_2/nmc", "property": "Raman spectrum", "method": {"name": "harmonic modes at Γ, from force constants by displacements in r²SCAN+rVV10, and Born charges and Raman tensors by perturbation theory in r²SCAN, with Placzek's formula for a powder's areas at 532 nm and 300 K, off resonance", "program": "The DFT code, with our own scripts for the modes, their symmetries and their areas", "known_error": "In our tests on 40 insulators, half of 110 measured Raman lines were met within 1.4%, and nine in ten within 7%; the line of largest area was the one that is measured strongest in 8 of 10 crystals (whose spectra we took from memory), and no efficiency was set against a measured one."}, "notes": ["Strongest means of largest area. Widths aren't calculated, and a narrow line may stand taller.", "Only a few kinds of bond are examined in naming a mode's motion, so it may also stretch others.", "The values leave out spin–orbit coupling.", "The remaining notes are on the crystal's structure and ground state.", "Without spin–orbit coupling, a narrow gap in r²SCAN+rVV10 of a compound of Sb, Te, Hg or Tl can be too wide as well as too narrow.", "With spin–orbit coupling a gap in r²SCAN+rVV10 is usually too narrow, so it needn't be nearer the real one than the gap without."], "caution": "Some of these results are doubtful; see the notes after them.", "structure": {"origin_choice": 2, "cell": {"a": 9.975, "c": 7.267}, "sites": [["Ba", "8g", 0.25, 0.0228, 0.5653], ["Ti", "2a", 0.75, 0.25, 0.75], ["Sb", "8g", 0.25, 0.5249, 0.0484]], "relaxed_in": "r²SCAN+rVV10", "starting_structure": "a calculated one from the Alexandria database"}, "values": {"lines_allowed_by_symmetry": 18, "strongest_line_cm-1": 101, "strongest_line_percent_of_area": 28, "strongest_line_efficiency_1e-9_per_cm_per_sr": 3000, "total_efficiency_1e-9_per_cm_per_sr": 11000, "lines": [{"frequency_cm-1": 45, "symmetry": "B1g", "area_percent_of_strongest": null, "kinetic_energy_and_motion": "Sb 61%, Ba 34%; shifts TiSb₄ groups"}, {"frequency_cm-1": 48, "symmetry": "Eg", "area_percent_of_strongest": null, "kinetic_energy_and_motion": "Ba 59%, Sb 41%"}, {"frequency_cm-1": 56, "symmetry": "A1g", "area_percent_of_strongest": 15, "kinetic_energy_and_motion": "Ba 71%, Sb 29%"}, {"frequency_cm-1": 61, "symmetry": "B2g", "area_percent_of_strongest": 7, "kinetic_energy_and_motion": "Ba 60%, Sb 40%"}, {"frequency_cm-1": 65, "symmetry": "B1g", "area_percent_of_strongest": "<1", "kinetic_energy_and_motion": "Ba 80%, Sb 20%"}, {"frequency_cm-1": 67, "symmetry": "Eg", "area_percent_of_strongest": 20, "kinetic_energy_and_motion": "Ba 63%, Sb 29%"}, {"frequency_cm-1": 76, "symmetry": "Eg", "area_percent_of_strongest": 4, "kinetic_energy_and_motion": "Ba 62%, Sb 38%"}, {"frequency_cm-1": 82, "symmetry": "Eg", "area_percent_of_strongest": 2, "kinetic_energy_and_motion": "Sb 57%, Ba 41%; turns TiSb₄ groups"}, {"frequency_cm-1": 83, "symmetry": "A1g", "area_percent_of_strongest": 34, "kinetic_energy_and_motion": "Ba 65%, Sb 35%"}, {"frequency_cm-1": 92, "symmetry": "Eg", "area_percent_of_strongest": 4, "kinetic_energy_and_motion": "Ba 50%, Sb 46%"}, {"frequency_cm-1": 99, "symmetry": "B1g", "area_percent_of_strongest": 12, "kinetic_energy_and_motion": "Sb 62%, Ba 30%"}, {"frequency_cm-1": 99, "symmetry": "Eg", "area_percent_of_strongest": "<1", "kinetic_energy_and_motion": "Sb 73%, Ba 23%; bends TiSb₄ groups"}, {"frequency_cm-1": 101, "symmetry": "B2g", "area_percent_of_strongest": 100, "kinetic_energy_and_motion": "Sb 60%, Ba 40%; bends TiSb₄ groups"}, {"frequency_cm-1": 102, "symmetry": "A1g", "area_percent_of_strongest": 89, "kinetic_energy_and_motion": "Ba 61%, Sb 39%"}, {"frequency_cm-1": 103, "symmetry": "B1g", "area_percent_of_strongest": 2, "kinetic_energy_and_motion": "Ba 55%, Sb 43%"}, {"frequency_cm-1": 154, "symmetry": "A1g", "area_percent_of_strongest": 67, "kinetic_energy_and_motion": "Sb 96%; stretches Ti–Sb symmetrically"}, {"frequency_cm-1": 261, "symmetry": "B1g", "area_percent_of_strongest": "<1", "kinetic_energy_and_motion": "Ti 85%; stretches Ti–Sb antisymmetrically"}, {"frequency_cm-1": 262, "symmetry": "Eg", "area_percent_of_strongest": 5, "kinetic_energy_and_motion": "Ti 84%, Sb 15%; stretches Ti–Sb antisymmetrically"}], "optical_modes_by_where_symmetry_allows_them": {"Raman": "4A1g + 5B1g + 2B2g + 7Eg", "infrared": "4A2u + 6Eu", "neither Raman nor infrared": "2A1u + 2A2g + 2B1u + 4B2u"}, "mean_electronic_permittivity": 9.09}, "ground_state": {"method": "r²SCAN+rVV10", "program": "dft", "energy_above_hull_meV_per_atom": 17, "magnetic_order": "none"}, "notes_on_the_results": {"notes": ["Its lines under 50 cm⁻¹ aren't counted among the strongest, in the shares or in the efficiencies. They lie close to the laser's own line, and their areas go nearly as the inverse square of an unsure frequency. As calculated, and in percent of the strongest line above 50 cm⁻¹, those areas are 14 at 45 and 1 at 48 cm⁻¹.", "The line at 102 cm⁻¹ is 89% as strong as the strongest, so a small error could make them change places.", "A spectrum might not resolve the strongest and the lines at 99.4, 102.0 and 103.1 cm⁻¹. As one line, they would have an efficiency of 5835 × 10⁻⁹ per cm and steradian, but only vibrations that symmetry makes equal count as one line here.", "In the vibration at 101 cm⁻¹, with the largest move of an atom taken as 0.1 Å, the first-order changes of length include −0.12 to +0.12 Å for Ba–Sb (3.54 to 3.79 Å long, and changing most at 3.56).", "With a least direct gap of only 0.86 eV in r²SCAN+rVV10, the Raman strengths are rough, and in our test a gap of 1.2 eV gave ZnO the wrong strongest line. They grow fast as a gap narrows, so any error in the gap shows in them, and a laser of 2.33 eV that is near the real gap, or above it, gives other strengths, by resonance.", "A separate calculation of its harmonic spectrum, by frozen waves, found no imaginary mode at its own wavevectors.", "The remaining notes are on the crystal's structure and ground state.", "Another structure of this formula, one built by analogy with a form of Ba₄TiAs₄, in space group P-43n, lies 17 meV per atom below the crystal."]}, "run_times": {"this_property": ["r²SCAN+rVV10 finite-difference Γ-point phonons with their ground state (18 atoms, 54 k-points): 3.6 min on 16 vCPUs (Intel Xeon).", "r²SCAN DFPT permittivity and Born charges with their ground state (18 atoms, 54 k-points, further k-points of its own for the field's response): 1.9 min on 16 vCPUs (Intel Xeon).", "r²SCAN DFPT Raman tensors and χ⁽²⁾ with their ground state (18 atoms, 36 k-points, 150-point k-mesh for the density and further k-points of its own for the field's response): 12 min on 16 vCPUs (Intel Xeon).", "Together these used 4.8 vCPU-hours."]}}